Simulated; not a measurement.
{"formula": "In12Sn2Bi7", "space_group": "P-6", "property": "Mössbauer parameters", "of": {"nucleus": "119Sn"}, "method": {"name": "r²SCAN+rVV10", "program": "dft", "known_error": "In our tests its isomer shifts missed 27 measured ones by 0.12 mm/s on average, and its splittings were typically a quarter off, and too large for tin(II)."}, "notes": ["The parameters are for atoms at rest. Velocities are for the γ ray of 23.87 keV. The splitting has the sign of eQVzz, for the excited level's tabulated quadrupole moment Q of −132 mb (Stone, IAEA, INDC(NDS)-0833, 2021). A site's number counts its element's sites in the structure's order.", "The isomer shift is against CaSnO₃ or SnO₂, from the density at the nucleus by a straight line that is fitted to the measured shifts of 27 sites. How well it ranks similar crystals hasn't been tested.", "Spin–orbit coupling is left out, which can move the gradients at and beside In, Sn and Bi. In our tests it moved some heavy elements' by next to nothing, and Bi's in Bi₂Se₃ by over half."], "caution": "The crystal's structure or ground state is in some doubt; see the notes after the results.", "values": {"sites": {"Sn1": {"isomer_shift_mm_per_s": 3.03, "quadrupole_splitting_mm_per_s": 0.19, "Vzz_1e21_V_per_m2": -2.25, "asymmetry": 0, "Vzz_axis": "along c (towards a neighbouring Sn)"}, "Sn2": {"isomer_shift_mm_per_s": 3.1, "quadrupole_splitting_mm_per_s": 0.17, "Vzz_1e21_V_per_m2": -2.08, "asymmetry": 0, "Vzz_axis": "along c (towards a neighbouring Sn)"}}, "mean_isomer_shift_mm_per_s": 3.06}, "structure": {"cell": {"a": 14.575, "c": 3.291}, "sites": [["In", "3j", 0.1058, 0.4342, 0], ["In", "3j", 0.4351, 0.1327, 0], ["In", "3k", -0.0977, 0.729, 0.5], ["In", "3k", 0.6141, 0.0985, 0.5], ["Sn", "1a", 0, 0, 0], ["Sn", "1d", "1/3", "2/3", 0.5], ["Bi", "1e", "2/3", "1/3", 0], ["Bi", "3j", 0.1332, 0.6619, 0], ["Bi", "3k", 0.1401, -0.08, 0.5]], "relaxed_in": "r²SCAN+rVV10", "starting_structure": "a calculated one from the Alexandria database"}, "ground_state": {"method": "r²SCAN+rVV10", "program": "dft", "energy_above_hull_meV_per_atom": 104, "magnetic_order": "none"}, "notes_on_the_results": {"notes": ["At Sn1, a coarser mesh of k-points changes the quadrupole splitting by 0.02 mm/s.", "At Sn2, a coarser mesh of k-points changes the quadrupole splitting by 0.03 mm/s.", "By Löwdin's projections, Sn1's valence shell holds 1.73 s and 2.17 p electrons, of which the p orbital along the axis of Vzz holds 0.74 electrons, and the two across it 0.71 each on average; Sn2's valence shell holds 1.75 s and 2.12 p electrons, of which the p orbital along the axis of Vzz holds 0.73 electrons, and the two across it 0.70 each on average. These counts move charge from anions to cations, so they compare only between sites with like neighbours, and to about 0.03 electron. In our tests an imbalance of under 0.2 electron followed the gradient poorly. In a few test crystals an s electron was worth about +3.6 mm/s of shift, and a p electron −0.4.", "The remaining notes are on the crystal's structure and ground state.", "The crystal's relaxation moved far from the starting structure.", "Started from a learned potential's guess instead, DFT relaxes the crystal into another form, with space group P-6 and 28.73 Å³ per atom, which is 12 meV per atom lower, and which the energy above the hull doesn't count."]}, "run_times": {"this_property": ["r²SCAN+rVV10 single point with electric field gradients, 2 runs (21 atoms): 54 s (240 k-points) and 83 s (475 k-points) on 16 vCPUs (Intel Xeon).", "r²SCAN+rVV10 single point (21 atoms, 240 k-points): 81 s on 16 vCPUs (Intel Xeon).", "Together these used 58 vCPU-minutes."]}}